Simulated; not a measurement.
{"formula": "ZnSnO3", "space_group": "R3c", "property": "point defect", "of": {"defect": "Sn on Zn's site"}, "method": {"name": "DD-RSH-CAM supercell at one k-point, with the atoms held where r²SCAN left them after a search in PBEsol, and corrected for its size", "program": "VASP 6.6.1, with our DFT code for the band gap and the permittivities, and pydefect 0.10.1 for the correction", "known_error": "This sort of defect wasn't checked systematically, but donors' levels deeper than 0.1 eV were 0.4 eV from measured ones on average, and anion vacancies' 0.2 eV."}, "notes": ["Charges from +2 to 0 were calculated, in a supercell of 80 atoms whose images lie 10.5 Å apart. There, at one mean-value k-point, away from Γ, VASP relaxed eight defect structures with PBEsol, and then, with r²SCAN, the best at each charge that the defect held. A relaxation stops, often at its first step in the second functional, once it is predicted to gain under 4 meV more in the first or 8 meV in the second, and that gain is counted. One that runs out of steps may have up to 50 meV left. The size correction (after Kumagai and Oba) uses a static permittivity of 13 to 22 by axis.", "Only the nearest neighbours are listed, so longer bonds may be left out.", "The remaining notes are on the crystal's structure and ground state.", "The gap of an oxide of Zn, Cd, In or tetravalent Sn in r²SCAN is often half the real one."], "caution": "Some of these results are doubtful; see the notes after them.", "structure": {"cell": {"a": 5.27, "c": 14.02}, "sites": [["Zn", "6a", 0, 0, 0], ["Sn", "6a", 0, 0, 0.2179], ["O", "18b", 0.0358, 0.3569, 0.2876]], "relaxed_in": "r²SCAN", "starting_structure": "a calculated one from the Materials Project"}, "values": {"host_band_gap_eV": 4.37, "stable_charges": [2, 1, 0], "further_charges_may_be_stable": true, "transition_levels": [{"charges": "+2/+1", "above_valence_band_eV": 4.32, "below_conduction_band_eV": 0.05, "kind": "shallow donor"}, {"charges": "+1/0", "above_valence_band_eV": 4.36, "below_conduction_band_eV": 0.01, "kind": "shallow donor"}]}, "ground_state": {"method": "r²SCAN", "program": "our DFT code", "energy_above_hull_meV_per_atom": 32, "magnetic_order": "none"}, "notes_on_the_results": {"notes": ["VASP then ran DD-RSH-CAM on two of the defect's structures and on the perfect cell, with the atoms held. Those are the states that were stable in r²SCAN or might become so, and the hybrid hasn't tested any other charge. The valence-band top is the perfect cell's highest level, moved by r²SCAN's step from its k-point to the true top, and the gap of 4.4 eV is DD-RSH-CAM's by our DFT code. These values leave out spin–orbit coupling, which hardly changes the ground state's gap. DD-RSH-CAM's share of exact exchange falls from 100% at short range to 23% at long range, which is the inverse of the crystal's electronic permittivity, and is half way between at 0.3 Å.", "As the Fermi level rises through the gap, the defect's charge goes from +2 to +1, then 0. (+2/+1) is shallow: no deeper state of its electron was found, and a hydrogen-like model with a calculated band mass of 0.23 free-electron masses binds it by roughly 0.054 eV. (+1/0) is shallow: no deeper state of its electron was found, and a hydrogen-like model with a calculated band mass of 0.23 free-electron masses binds it by roughly 0.013 eV. No negative state was found to be stable in the gap.", "Counting from the valence-band top, the study from r²SCAN's energies, in HSE06's gap of 3.1 eV, has (+2/+1) shallow, about 0.054 eV from the conduction-band bottom by a hydrogen-like model; (+1/0) shallow, about 0.013 eV from the conduction-band bottom by a hydrogen-like model.", "At a charge of +2, it has 6 O at 2.02 to 2.14 Å, where Zn had 6 O at 1.99 to 2.33 Å.", "In DD-RSH-CAM some of the charge is in a band at a charge of +1, so that state is left out.", "No run was made at a negative charge, since the search stops where PBEsol shows no level of the defect's own for more electrons, so such a state isn't ruled out.", "These further numbers aren't settled. A state at a charge of +1 isn't counted, since some of the charge is in a band. If it is counted, then by DD-RSH-CAM's own states, at +2 and +1, (+2/+1) lies 0.27 eV inside the conduction band. The energy of so spread an electron depends on the cell. At its one k-point, the perfect crystal's lowest empty level lies 1.14 eV above the conduction-band bottom, and the electron gains up to 0.43 eV by exchange with itself.", "A shallow level's depth isn't the hybrid's own, since the model takes its mass and permittivity from the study in r²SCAN. In our tests on nine oxides of Zn, Cd or main-group metals, DD-RSH-CAM's gap was always wider than the measured one, by 0.7 eV on average. So this gap may be too wide, and levels may lie nearer one edge or both than is given.", "The remaining notes are on the crystal's structure and ground state.", "Only estimates put some other structures of this formula higher, so one may still be lower. They rest partly on a stored DFT result in VASP's r²SCAN+rVV10, shifted by a fit to the scale of our DFT code's r²SCAN, and partly on a structure that a learned potential relaxed, and DFT didn't."]}, "run_times": {"this_property": ["Our DFT code, r²SCAN DFPT permittivity and Born charges with their ground state (10 atoms, 5×5×5 k-mesh, further k-points of its own for the field's response): 27 s on 4 vCPUs (AMD EPYC 9R45).", "Our DFT code, RPA@r²SCAN dielectric matrix at one q-point with its ground state (10 atoms, 4 k-points, 1,009 empty bands, 150 eV screening cutoff): 10 s on 16 vCPUs (AMD EPYC).", "Our DFT code, DD-RSH-CAM single point (10 atoms, 108 k-points): 27 s on 16 vCPUs (AMD EPYC).", "Our DFT code, r²SCAN single point (10 atoms, 108 k-points): 4 s on 4 vCPUs (AMD EPYC).", "Our DFT code, HSE06 single point (10 atoms, 108 k-points): 14 s on 16 vCPUs (Intel Xeon).", "Our DFT code, r²SCAN single point with band energies (10 atoms, 196 k-points, bands at 4 k-points): 5 s on 4 vCPUs (AMD EPYC).", "Our DFT code, r²SCAN DFPT Γ-point phonons, permittivity and Born charges with their ground state (10 atoms, 5×5×5 k-mesh, further k-points of its own for the field's response): 28 s on 16 vCPUs (AMD EPYC).", "pydefect, finite-size charge corrections, 12 runs: 2 to 4 s each on 4 vCPUs, summing to 30 s.", "Its runs, timed or not, include those on the perfect crystal, and the semilocal search for the defect's structures."]}}